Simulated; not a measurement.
{"series": "Ru(C6H6)(chd)* → Ru(cyclo[CCHCHCHCHCH])(chd)* + H* (chd is 1,3-cyclohexadiene, C6H8) (C6H6 is benzene, C6H6) on RuAl(100)", "what_changes": "the layer that covers the face", "about": "These values are gathered from the members' own records, and the series may have further members that aren't given here. A pair of members is compared in the methods that have both. The methods disagree on it if two put it in opposite orders, each by more than any stated margin, and it's otherwise too close to tell if one is within that margin. Signs are counted likewise. A percentage is null where the mean size is within the margin. Agreement between methods doesn't show that they're right.", "quantities": [{"quantity": "the top above the free molecule, in eV", "methods_and_checks": ["Plane-wave PAW DFT. rev-vdW-DF2 made the structures and vibrations, from starts that learned potentials proposed, and r²SCAN+rVV10, optB88-vdW and RPBE are single points on those structures. optB88-vdW is close kin to rev-vdW-DF2, so their agreement shows little. RPBE has no dispersion, so it binds large fragments too weakly, to the slab and to each other. A star marks what is adsorbed. Energies are electronic, with no zero-point energy unless they say so. PET-MAD ran with D3 dispersion. A covered cell keeps its whole layer, and no barrier to getting through that is counted. Against 15 barriers of small molecules on Ru, Rh, Ir and NiAl, derived from measurements (three are those of functionals that match molecular beams, one of them RPBE), the mean absolute error was 0.41 eV (46% of the mean size) in rev-vdW-DF2, 0.50 (55%) in r²SCAN+rVV10, 0.35 (39%) in optB88-vdW and 0.16 (18%) in RPBE. On average rev-vdW-DF2 put the 7 from the gas 0.56 eV (77%) too low, the 5 splittings on the surface 0.29 eV (31%) too low and the 3 recombinations 0.28 eV (22%) too high. In rev-vdW-DF2, 29 differences between them of over 0.2 eV (0.87 on average) were 58% off, and 86% had the right sign. So rev-vdW-DF2 missed our pass mark (0.2 eV and 25%, with differences under 50% off and 85% right in sign). RPBE met it. Trends between faces are barely tested. No measured case had a halogen, a precursor or a large ligand, or was on Mo or a silicide. That check is of clean faces. Among spectators only two values were checked, water's binding among O on Ru and CO's barrier to burning among O on Rh (with 0.44 of a layer, against the measured 0.5), and the mean absolute error was 0.18 eV (20% of the mean size) in rev-vdW-DF2, 0.33 (37%) in r²SCAN+rVV10, 0.18 (21%) in optB88-vdW and 0.27 (30%) in RPBE. These are too few for a pass."], "members": [{"member": "none", "rev-vdW-DF2": 0.03, "r²SCAN+rVV10": 0.19, "optB88-vdW": -0.08, "RPBE": 1.39}, {"member": "chd*, 2 in the cell, or 1.2 a nm² (chd is 1,3-cyclohexadiene, C6H8)", "note": "Its own record lists doubts.", "rev-vdW-DF2": -0.09, "r²SCAN+rVV10": 0.09, "optB88-vdW": -0.25, "RPBE": 1.66}, {"member": "CH3CH(CH2)CH3*, 3 in the cell, or 1.9 a nm² (CH3CH(CH2)CH3 is isobutyl, C4H9)", "note": "Its own record lists doubts.", "rev-vdW-DF2": -0.28, "r²SCAN+rVV10": -0.1, "optB88-vdW": -0.48, "RPBE": 1.51}, {"member": "C2H5*, 7 in the cell, or 4.3 a nm²", "note": "Its own record lists doubts.", "rev-vdW-DF2": 1.06, "r²SCAN+rVV10": 1.04, "optB88-vdW": 0.91, "RPBE": 4.02}, {"member": "CH3*, 10 in the cell, or 6.2 a nm²", "note": "Its own record lists doubts.", "rev-vdW-DF2": 1.44, "r²SCAN+rVV10": 1.34, "optB88-vdW": 1.31, "RPBE": 4.13}, {"member": "Al*, 24 in the cell, or 14.9 a nm²", "note": "Its own record lists doubts.", "rev-vdW-DF2": 0.22, "r²SCAN+rVV10": 0.24, "optB88-vdW": 0.08, "RPBE": 1.56}, {"member": "H*, 26 in the cell, or 16.1 a nm²", "note": "Its own record lists doubts.", "rev-vdW-DF2": -0.23, "r²SCAN+rVV10": -0.03, "optB88-vdW": -0.45, "RPBE": 1.19}, {"member": "Ru*, 36 in the cell, or 22.3 a nm²", "note": "Its own record lists doubts.", "rev-vdW-DF2": -5.32, "r²SCAN+rVV10": -5.49, "optB88-vdW": -5.11, "RPBE": -2.51}], "agreement": {"margin": 0.05, "all methods but RPBE": {"on_each_member's_sign": {"agree": 5, "disagree": 2, "too_close_to_tell": 1}, "on_each_pair's_order": {"agree": 26, "disagree": 0, "too_close_to_tell": 2}}, "all methods": {"on_each_member's_sign": {"agree": 4, "disagree": 4}, "on_each_pair's_order": {"agree": 22, "disagree": 4, "too_close_to_tell": 2}}, "r²SCAN+rVV10 against rev-vdW-DF2": {"on_each_member's_sign": {"agree": 5, "disagree": 1, "too_close_to_tell": 2}, "on_each_pair's_order": {"agree": 26, "disagree": 0, "too_close_to_tell": 2}, "mean_difference": 0.0563, "mean_absolute_difference_as_percent_of_the_mean_size": 11.9, "mean_absolute_difference_in_changes_between_members_as_percent_of_their_mean_size": 8.5}, "optB88-vdW against rev-vdW-DF2": {"on_each_member's_sign": {"agree": 7, "disagree": 0, "too_close_to_tell": 1}, "on_each_pair's_order": {"agree": 27, "disagree": 0, "too_close_to_tell": 1}, "mean_difference": -0.112, "mean_absolute_difference_as_percent_of_the_mean_size": 15.2, "mean_absolute_difference_in_changes_between_members_as_percent_of_their_mean_size": 6.4}, "RPBE against rev-vdW-DF2": {"on_each_member's_sign": {"agree": 4, "disagree": 3, "too_close_to_tell": 1}, "on_each_pair's_order": {"agree": 23, "disagree": 3, "too_close_to_tell": 2}, "mean_difference": 2.02, "mean_absolute_difference_as_percent_of_the_mean_size": 185.9, "mean_absolute_difference_in_changes_between_members_as_percent_of_their_mean_size": 40.4}}}]}